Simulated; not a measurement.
{"material": "amorphous SiO₂/largely crystalline HfO₂ with an oxide layer of 75% Sc and 25% Sm", "family": "dipole layers between amorphous silica and largely crystalline hafnia", "design": {"dopant": "Sm", "codopant": "Sc", "share": 75}, "added_cations_1e14_per_cm2": {"Sc": 5.44, "Sm": 1.81}, "method": "Learned potentials made this structure. NEP89 quenched the two films, and PET-MAD relaxed them, and then, with every mass set to 25 u, melted the middle of the stack at 5000 K, held it at 3200 K for 4.5 ps, cooled it to 1400 K in 9 ps and then to 100 K, and relaxed it. r²SCAN in our DFT code at 500 eV (PAW, Γ point, dipole correction) then relaxed it for up to 12 steps, towards 0.12 eV/Å. Atoms tagged 0 stayed where the potentials put them, and those tagged 2 moved as one body. The undoped stacks' and crystalline oxides' values were calculated beforehand in our DFT code, with the same PAW files. A threshold shift is the vacuum step of a blank, which is the same stack with a layer of HfO₂, less this stack's. The learned potential is poor for open 4f shells, so it melted Y in place of Sm, and only the DFT relaxation tells the two apart. There Sm is trivalent, with its 4f electrons held in the core, so their levels are left out of the gap.", "check_against_measurements": "This method missed its check: for six elements, differences between mean shifts were 0.32 V off, where 0.25 was allowed and predicting no change gives 0.44. That supports a large change's direction, and not its size. The other quantities are unchecked. Measured with Sc alone, in other stacks: −0.05 V for a whole film of its oxide, with fixed charge taken out (Adachi et al., ECS Transactions 11(4), 157, 2007). No measured shift was compared for Sm.", "limits": "There is no silicon channel, gate metal or fixed charge, and the layer was put at the interface by hand. The potentials have no explicit long-range electrostatics. PET-MAD's energies favour large dipoles more than r²SCAN's do, so it probably exaggerates differences between layers. The slab's free faces can set its gap. The melt's height is fixed by an assumed volume for each oxide, which the added thickness mostly repeats.", "note": "This is one small glass. Its step scatters from glass to glass by 0.6 to 1.2 V, depending on the layer, so only the mean of many is a prediction. A state's shares are as our DFT code divides it among the atoms, and another division would give other shares.", "caution": "Some of these results are doubtful; see the notes after them.", "zero_of_the_shifts": "The blank only adds HfO₂ to HfO₂, which should shift nothing, yet its vacuum step lies 0.26 ± 0.05 V from that of the stack with no layer, for an unknown cause. So the zero of these shifts is unsure by about that much, and those from the blank were mostly more negative than the measured ones. This layer's mean shift is negative from the blank and positive from the stack with no layer, so the calculation doesn't show which way it moves a threshold.", "threshold_shift_of_all_cells_V": {"mean": -0.193, "standard_error": 0.064, "cells": 128, "mean_from_the_stack_with_no_layer": 0.072}, "r2SCAN": {"vacuum_step_hafnia_less_silica_eV": -1.251, "slab_gap_eV": 4.465, "highest_filled_state_shares": {"O": 0.95, "Si": 0.0, "Hf": 0.05, "Sm": 0.0, "Sc": 0.0}, "lowest_empty_state_shares": {"O": 0.26, "Si": 0.01, "Hf": 0.04, "Sm": 0.08, "Sc": 0.61}, "threshold_shift_V": 0.081, "largest_force_left_eV_per_angstrom": 0.321, "dopants": {"Sc": {"effective_coordination_number": 4.48, "oxygen_bond_angstrom": 2.046, "share_of_its_oxygens_on_Si": 0.5, "share_of_its_oxygens_on_Hf": 0.46}, "Sm": {"effective_coordination_number": 5.57, "oxygen_bond_angstrom": 2.355, "share_of_its_oxygens_on_Si": 0.43, "share_of_its_oxygens_on_Hf": 0.57}}, "Si_O_Si_bridges": 42, "oxygens_on_one_Si": 12, "O_O_bonds": 0}, "structure_from_the_learned_potentials": {"cell_angstrom": [10.5, 10.5, 29.0], "elements": "O O O O O Si Si O O O O O O O Si O O Si O O O Si Si Si Si O O Si O O O Si O Si O O O O O O O Si O O O Si O Si O O Si Si O O Si O Si O O Si Si O O O Si O Si O O Si O Si Hf Hf Hf Hf Hf O O O O Hf O O Hf O Hf Hf Hf O O O O Hf O Hf O O O O O O O O O O O O O O O Hf Hf O Hf O Hf O O O Hf O Hf O O O O Hf O Hf O Hf Hf Hf O O O O O O O O O Hf O Sm Sc O O Sc O O Sc O O Sc Sc O O O Sc O O Sm", "tags": "11101111001111100001111010001011000001101101100001000001001011000110000121212121212221212211122211122221221121121221221211112211111121221221221111111111111111111111", "positions_angstrom": [[4.1, 8.253, 12.589], [2.441, 7.588, 10.517], [1.977, 4.748, 10.275], [6.349, 4.383, 5.868], [6.966, 8.98, 9.406], [2.652, 7.658, 12.12], [2.261, 4.65, 11.892], [5.536, 5.851, 12.084], [3.03, 7.819, 6.22], [0.044, 4.913, 8.598], [0.02, 0.397, 9.926], [3.63, 6.447, 15.555], [7.605, 9.98, 11.881], [7.972, 2.517, 12.196], [4.29, 1.203, 14.296], [4.617, 9.996, 6.388], [5.6, 1.878, 5.874], [1.66, 4.864, 8.654], [2.139, 3.711, 7.622], [2.745, 6.069, 12.557], [7.435, 7.525, 11.586], [7.858, 3.369, 10.873], [2.466, 8.856, 9.525], [7.954, 4.515, 6.132], [6.703, 6.144, 11.048], [3.749, 8.804, 8.569], [10.024, 2.492, 7.554], [2.183, 3.877, 6.001], [7.807, 4.969, 11.087], [4.959, 3.397, 7.947], [0.522, 0.311, 12.51], [0.412, 3.768, 14.37], [3.728, 3.622, 5.571], [8.817, 10.15, 6.268], [9.662, 0.844, 5.536], [1.021, 2.878, 5.406], [1.15, 9.013, 8.567], [6.584, 2.938, 9.978], [6.375, 6.478, 9.458], [2.187, 6.271, 8.059], [1.131, 4.053, 12.921], [3.451, 2.215, 11.48], [5.723, 0.973, 8.347], [9.398, 8.641, 10.148], [2.421, 10.1, 10.58], [6.803, 7.678, 8.419], [1.872, 5.429, 5.593], [10.202, 9.527, 9.05], [5.679, 7.827, 7.25], [4.004, 1.252, 12.642], [5.149, 3.364, 6.32], [10.038, 2.383, 5.926], [9.385, 9.998, 7.769], [8.171, 4.303, 7.747], [5.798, 0.552, 6.764], [4.196, 1.993, 10.092], [9.48, 3.697, 8.496], [8.848, 3.365, 5.386], [1.871, 2.015, 11.126], [4.233, 8.568, 7.055], [7.894, 8.836, 10.754], [9.173, 3.1, 9.944], [7.244, 10.468, 6.385], [8.555, 5.945, 5.615], [9.135, 7.288, 6.335], [3.572, 3.717, 12.046], [5.396, 2.355, 9.104], [8.223, 7.359, 7.694], [0.26, 7.228, 6.512], [1.817, 6.752, 6.548], [8.934, 8.699, 5.533], [1.174, 0.565, 11.047], [0.976, 1.362, 23.178], [5.011, 4.641, 19.426], [3.571, 3.112, 22.093], [10.354, 8.514, 19.536], [8.819, 6.612, 22.07], [3.763, 3.11, 19.94], [2.454, 4.86, 21.798], [3.778, 8.537, 17.689], [7.7, 4.863, 21.785], [5.539, 4.022, 16.128], [4.942, 3.116, 23.566], [7.384, 10.106, 23.603], [6.236, 1.36, 23.189], [6.29, 3.051, 19.798], [3.572, 6.614, 22.09], [7.69, 3.076, 18.294], [8.817, 10.112, 22.069], [2.128, 3.109, 23.614], [1.517, 8.156, 18.57], [9.564, 6.63, 19.824], [9.444, 9.017, 17.851], [6.236, 4.862, 23.186], [10.186, 3.111, 23.545], [0.98, 4.859, 23.18], [3.695, 1.218, 18.009], [1.254, 3.131, 15.661], [1.497, 8.349, 12.948], [4.981, 1.368, 21.608], [4.982, 8.362, 21.606], [7.385, 6.612, 23.601], [2.127, 6.612, 23.607], [3.708, 10.035, 19.951], [7.7, 8.361, 21.782], [10.228, 1.365, 21.588], [7.579, 9.444, 16.2], [9.028, 3.102, 19.913], [10.229, 8.366, 21.59], [4.137, 4.299, 17.565], [9.05, 1.399, 17.802], [6.238, 8.359, 23.185], [6.639, 7.656, 16.172], [7.384, 3.113, 23.603], [0.98, 8.363, 23.178], [7.385, 3.258, 16.16], [3.569, 10.115, 22.089], [4.94, 10.115, 23.561], [10.136, 5.094, 14.815], [2.126, 10.112, 23.61], [2.451, 10.1, 18.331], [9.282, 4.393, 17.664], [5.099, 1.359, 19.469], [6.192, 10.076, 19.665], [10.187, 6.613, 23.544], [4.94, 6.613, 23.566], [1.432, 5.472, 17.952], [4.962, 8.406, 19.401], [1.001, 3.078, 19.312], [2.351, 7.059, 16.94], [4.253, 6.544, 19.834], [10.432, 4.85, 19.226], [8.818, 3.112, 22.07], [10.374, 1.4, 19.439], [2.453, 1.364, 21.795], [10.229, 4.86, 21.592], [1.109, 1.015, 17.554], [2.456, 8.365, 21.797], [4.979, 4.866, 21.607], [8.942, 10.19, 19.935], [10.184, 10.118, 23.543], [7.7, 1.361, 21.792], [6.52, 8.09, 18.161], [7.628, 10.114, 18.195], [1.171, 8.295, 15.851], [2.392, 3.043, 17.618], [10.29, 1.58, 16.119], [8.464, 6.978, 16.007], [1.051, 10.29, 19.805], [8.528, 4.98, 15.864], [10.074, 10.399, 14.995], [4.53, 2.647, 15.039], [9.606, 8.64, 15.989], [2.994, 0.374, 14.85], [6.532, 1.357, 17.954], [5.76, 9.412, 12.962], [4.752, 6.5, 13.785], [9.807, 2.536, 14.334], [6.249, 5.631, 15.245], [5.665, 0.337, 14.241], [1.466, 9.777, 14.241], [6.52, 4.81, 17.997], [5.98, 8.049, 14.33], [8.97, 0.93, 13.067]]}, "structure_after_r2SCAN": {"cell_angstrom": [10.5, 10.5, 29.0], "elements": "O O O O O Si Si O O O O O O O Si O O Si O O O Si Si Si Si O O Si O O O Si O Si O O O O O O O Si O O O Si O Si O O Si Si O O Si O Si O O Si Si O O O Si O Si O O Si O Si Hf Hf Hf Hf Hf O O O O Hf O O Hf O Hf Hf Hf O O O O Hf O Hf O O O O O O O O O O O O O O O Hf Hf O Hf O Hf O O O Hf O Hf O O O O Hf O Hf O Hf Hf Hf O O O O O O O O O Hf O Sm Sc O O Sc O O Sc O O Sc Sc O O O Sc O O Sm", "tags": "11101111001111100001111010001011000001101101100001000001001011000110000121212121212221212211122211122221221121121221221211112211111121221221221111111111111111111111", "positions_angstrom": [[3.673, 8.427, 12.706], [2.384, 7.546, 10.465], [2.087, 4.693, 10.206], [6.349, 4.383, 5.868], [6.912, 8.942, 9.436], [2.389, 7.581, 12.079], [2.333, 4.597, 11.804], [5.423, 5.982, 11.811], [3.03, 7.819, 6.22], [0.044, 4.913, 8.598], [0.052, 0.43, 9.853], [3.962, 5.953, 15.216], [7.423, 9.893, 11.858], [7.993, 2.327, 12.172], [4.487, 1.304, 14.321], [4.617, 9.996, 6.388], [5.6, 1.878, 5.874], [1.66, 4.864, 8.654], [2.139, 3.711, 7.622], [2.722, 6.029, 12.489], [7.614, 7.373, 11.498], [7.873, 3.251, 10.901], [2.455, 8.845, 9.518], [7.954, 4.515, 6.132], [6.755, 6.087, 10.959], [3.749, 8.804, 8.569], [10.024, 2.492, 7.554], [2.183, 3.877, 6.001], [7.719, 4.825, 11.231], [4.959, 3.397, 7.947], [0.519, 0.286, 12.47], [0.605, 3.692, 14.172], [3.728, 3.622, 5.571], [8.817, 10.15, 6.268], [9.662, 0.844, 5.536], [1.021, 2.878, 5.406], [1.15, 9.013, 8.567], [6.606, 2.882, 9.972], [6.468, 6.392, 9.372], [2.187, 6.271, 8.059], [1.133, 3.938, 12.655], [3.503, 2.175, 11.472], [5.723, 0.973, 8.347], [9.384, 8.695, 10.165], [2.406, 10.062, 10.604], [6.803, 7.678, 8.419], [1.872, 5.429, 5.593], [10.202, 9.527, 9.05], [5.679, 7.827, 7.25], [4.139, 1.208, 12.62], [5.149, 3.364, 6.32], [10.038, 2.383, 5.926], [9.385, 9.998, 7.769], [8.171, 4.303, 7.747], [5.798, 0.552, 6.764], [4.218, 1.956, 10.077], [9.48, 3.697, 8.496], [8.848, 3.365, 5.386], [1.94, 1.968, 11.127], [4.233, 8.568, 7.055], [7.87, 8.778, 10.761], [9.182, 3.11, 9.947], [7.244, 10.468, 6.385], [8.555, 5.945, 5.615], [9.135, 7.288, 6.335], [3.648, 3.677, 12.038], [5.406, 2.353, 9.092], [8.223, 7.359, 7.694], [0.26, 7.228, 6.512], [1.817, 6.752, 6.548], [8.934, 8.699, 5.533], [1.147, 0.569, 11.023], [1.367, 1.214, 22.712], [5.34, 4.551, 19.039], [3.962, 2.964, 21.627], [10.716, 8.339, 19.075], [9.21, 6.464, 21.604], [4.134, 2.944, 19.461], [2.845, 4.713, 21.332], [4.177, 8.302, 17.27], [8.09, 4.715, 21.319], [5.619, 4.4, 15.798], [5.332, 2.968, 23.1], [7.774, 9.958, 23.137], [6.626, 1.212, 22.723], [6.631, 2.917, 19.254], [3.962, 6.466, 21.624], [7.948, 2.963, 17.714], [9.208, 9.964, 21.603], [2.519, 2.962, 23.148], [1.92, 7.94, 18.216], [9.848, 6.486, 19.407], [9.795, 8.754, 17.366], [6.627, 4.714, 22.72], [10.577, 2.964, 23.079], [1.371, 4.711, 22.714], [4.112, 0.998, 17.58], [1.601, 2.961, 15.246], [1.116, 8.156, 12.82], [5.372, 1.22, 21.142], [5.372, 8.214, 21.14], [7.776, 6.464, 23.135], [2.517, 6.464, 23.141], [4.125, 9.838, 19.48], [8.091, 8.213, 21.316], [10.619, 1.217, 21.122], [8.118, 9.517, 15.511], [9.332, 2.957, 19.428], [10.62, 8.218, 21.124], [4.265, 4.608, 17.316], [9.413, 1.297, 17.339], [6.628, 8.211, 22.719], [7.068, 7.803, 15.539], [7.775, 2.965, 23.137], [1.371, 8.215, 22.712], [7.394, 3.346, 15.702], [3.96, 9.967, 21.623], [5.331, 9.967, 23.095], [10.542, 5.096, 14.65], [2.516, 9.964, 23.144], [2.828, 9.892, 17.882], [9.472, 4.307, 17.186], [5.516, 1.184, 19.001], [6.642, 9.927, 19.212], [10.578, 6.465, 23.078], [5.331, 6.466, 23.1], [1.611, 5.339, 17.557], [5.401, 8.277, 18.924], [1.304, 2.958, 18.884], [2.766, 6.766, 16.678], [4.63, 6.463, 19.444], [10.636, 4.671, 18.782], [9.208, 2.965, 21.604], [10.747, 1.255, 19.0], [2.844, 1.216, 21.329], [10.619, 4.712, 21.126], [1.506, 0.872, 17.236], [2.846, 8.218, 21.331], [5.37, 4.719, 21.141], [9.335, 10.044, 19.439], [10.575, 9.97, 23.077], [8.091, 1.213, 21.326], [6.912, 8.12, 17.512], [8.062, 9.992, 17.703], [1.744, 8.092, 15.542], [2.832, 2.901, 17.236], [10.758, 1.435, 15.799], [8.806, 6.924, 15.382], [1.427, 10.101, 19.359], [8.746, 4.898, 15.349], [10.619, 10.228, 14.853], [4.57, 2.749, 15.049], [10.177, 8.352, 15.514], [3.295, 0.312, 14.809], [6.909, 1.169, 17.45], [5.493, 9.727, 12.767], [4.778, 6.643, 13.516], [9.865, 2.593, 14.304], [6.539, 5.837, 14.78], [5.93, 0.55, 14.142], [1.843, 9.663, 13.919], [6.742, 4.816, 17.581], [5.906, 8.275, 13.977], [8.73, 0.72, 13.36]]}, "notes_on_the_results": {"known_limit": "Where our DFT code holds a lanthanide's 4f shell in the core, it uses pslibrary's PAW files with an added f projector. That projector was set by agreement with VASP, so a repeat in VASP isn't wholly independent. "}, "run_times": ["melt and quench of 2 cells with the learned potential PET-MAD, 64 runs (164 atoms): 2,531 to 5,647 s each on 4 vCPUs (AMD EPYC, Intel Xeon).", "r²SCAN relaxation in our DFT code, 128 runs (164 atoms): 131 to 772 s each on 16 vCPUs (AMD EPYC, Intel Xeon).", "HSE06 single point in our DFT code, 4 runs (164 atoms): 539 to 1,003 s each on 16 vCPUs (AMD EPYC, Intel Xeon)."]}